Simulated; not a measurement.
{"formula": "C6H8Cl2N2O2Zn", "space_group": "Pc", "property": "Seebeck coefficient against doping and temperature", "of": {"carriers": "holes"}, "method": {"name": "Boltzmann equation at a constant relaxation time, on HSE06's bands with spin–orbit coupling, as our own script fitted them to its levels and r²SCAN's", "program": "The DFT code and BoltzTraP2 26.3.1", "known_error": "In our only tests with gaps over 1 eV in r²SCAN, on three oxides and TiCoSb, whose gaps reach 2.2 eV, it fell short of all 14 measured coefficients, typically by a third. Our checks add no k-points between the lines that a note describes, so a value can occasionally be off by several times what they show, above all where many bands cross near an edge, as in a supercell."}, "notes": ["Each mass is that of one parabolic band with as many holes and the same conductivity or Seebeck coefficient.", "The values without an axis are for grains of all orientations side by side. In so low a symmetry the axes are the conductivity's principal ones, which are found anew at each doping and temperature.", "While one sign of carrier conducts, the coefficient depends on how the relaxation time changes with energy, and not on its length. The second set of values has scattering in proportion to the density of states, which in doped crystals missed measurements by more, nearly always falling short, and sometimes had the wrong sign.", "The highest power factor is sought among the dopings of 10¹⁷ to 10²¹ per cm³ that give the coefficient the carriers' own sign, and leave the Fermi level within 0.5 eV of the gap.", "Doping only moves the Fermi level in the static crystal's bands, which is crude at 10²¹ per cm³. Phonon drag and polarons are left out, and whether the crystal can be so doped or so heated isn't calculated.", "The remaining notes are on the crystal's structure and ground state.", "The gap in r²SCAN+rVV10 is typically 20 to 30% too narrow, by our tests."], "caution": "Some of these results are doubtful; see the notes after them.", "structure": {"cell": {"a": 4.815, "b": 10.34, "c": 9.874, "beta": 102.95}, "sites": [["N", "2a", 0, 0.2068, 0], ["N", "2a", 0.1924, 0.2624, 0.8311], ["H", "2a", 0.1302, 0.0075, 1.0164], ["H", "2a", 0.1844, 0.2917, 0.6216], ["H", "2a", 0.1778, 0.4347, 0.7218], ["H", "2a", 0.375, 0.0794, 0.7973], ["H", "2a", 0.4985, 0.3455, 0.7381], ["H", "2a", 0.7279, 0.3019, 0.1034], ["H", "2a", 0.7382, 0.1319, 0.1221], ["H", "2a", 0.9632, 0.4026, 0.925], ["Zn", "2a", 0.6305, 0.2623, 0.4254], ["C", "2a", 0.0408, 0.3053, 0.9188], ["C", "2a", 0.0863, 0.231, 0.255], ["C", "2a", 0.1339, 0.0986, 0.9641], ["C", "2a", 0.2541, 0.1336, 0.8575], ["C", "2a", 0.2682, 0.3386, 0.7208], ["C", "2a", 0.8682, 0.2177, 0.118], ["O", "2a", 0.3463, 0.2253, 0.2516], ["O", "2a", 0.9984, 0.2466, 0.3641], ["Cl", "2a", 0.5908, 0.4657, 0.4918], ["Cl", "2a", 0.6743, 0.1135, 0.591]], "relaxed_in": "r²SCAN+rVV10", "starting_structure": "a measured one from the Crystallography Open Database"}, "values": {"net_doping_per_cm3": [1e+18, 1e+19, 1e+20, 1e+21], "seebeck_coefficient_microvolt_per_K": {"300 K": [742, 544, 345, 147], "600 K": [770, 572, 373, 167], "900 K": [777, 578, 379, 172]}, "seebeck_coefficient_with_scattering_by_density_of_states_microvolt_per_K": {"300 K": [718, 520, 324, 140], "600 K": [770, 571, 372, 171], "900 K": [780, 582, 382, 177]}, "seebeck_coefficient_by_axis_microvolt_per_K": {"best conducting": {"300 K": [753, 555, 356, 157], "600 K": [776, 578, 378, 172], "900 K": [780, 581, 382, 175]}, "second": {"300 K": [727, 528, 330, 132], "600 K": [760, 561, 362, 157], "900 K": [769, 571, 371, 165]}, "third": {"300 K": [753, 555, 356, 157], "600 K": [780, 582, 383, 178], "900 K": [786, 588, 388, 182]}}, "conductivity_over_relaxation_time_1e18_per_ohm_m_s": {"300 K": [0.0043, 0.043, 0.43, 4.0], "600 K": [0.0032, 0.032, 0.32, 2.9], "900 K": [0.0024, 0.024, 0.24, 2.2]}, "conductivity_over_relaxation_time_by_axis_1e18_per_ohm_m_s": {"best conducting": {"300 K": [0.0057, 0.057, 0.57, 5.5], "600 K": [0.0045, 0.045, 0.45, 4.2], "900 K": [0.0035, 0.035, 0.34, 3.1]}, "second": {"300 K": [0.0055, 0.055, 0.54, 4.7], "600 K": [0.0036, 0.036, 0.36, 3.2], "900 K": [0.0026, 0.026, 0.26, 2.3]}, "third": {"300 K": [0.0018, 0.018, 0.18, 1.7], "600 K": [0.0014, 0.014, 0.14, 1.3], "900 K": [0.0011, 0.011, 0.11, 1.0]}}, "fermi_level_below_the_valence_band_top_eV": {"300 K": [-0.17, -0.11, -0.04, 0.03], "600 K": [-0.38, -0.26, -0.14, -0.01], "900 K": [-0.6, -0.42, -0.25, -0.05]}, "conductivity_mass_in_electron_masses": {"300 K": [6.5, 6.5, 6.6, 7.1], "600 K": [8.8, 8.8, 8.9, 9.7], "900 K": [12, 12, 12, 13]}, "seebeck_mass_in_electron_masses": {"300 K": [6.9, 6.8, 6.8, 6.0], "600 K": [4.3, 4.3, 4.2, 3.6], "900 K": [3.0, 3.0, 2.9, 2.5]}, "highest_power_factor_over_relaxation_time_1e10_W_per_m_K2_s": {"300 K": 9.1, "600 K": 8.4, "900 K": 6.7}, "doping_at_that_power_factor_per_cm3": {"300 K": 7e+20, "600 K": 7e+20, "900 K": 7e+20}, "seebeck_coefficient_at_that_power_factor_microvolt_per_K": {"300 K": 184, "600 K": 200, "900 K": 201}, "gap_of_these_bands_eV": 5.83}, "ground_state": {"method": "r²SCAN+rVV10", "program": "dft", "energy_above_hull_meV_per_atom": 198, "magnetic_order": "none"}, "notes_on_the_results": {"notes": ["The holes are so heavy that they may hop rather than move in bands, which the calculation assumes.", "The bands are r²SCAN's, corrected by a fit to HSE06's own levels at 37 k-points. Near the edges the fit misses a point that is left out of it by about 2 meV, on average.", "The bands have a gap of 5.83 eV, against a gap of 4.87 eV in r²SCAN with spin–orbit coupling.", "Within 0.3 eV of their top, the valence bands have maxima at the zone-boundary point k = (0.5, 0, −0.5) (one valley, shared by 2 bands). Here k is in the reciprocal axes of the conventional cell. Valleys with a barrier of under 15 meV between them count as one. Where two bands cross, the interpolation can make the crossing look like a valley.", "The sums count the calculated bands' states within 1.2 eV of the band edges, with BoltzTraP2's limit on the Fermi function's argument (fd._FD_XMAX) set to 60. For the second set, our script finds the mean squared velocity at each energy in bins of 0.005 meV, on up to eight randomly shifted k-meshes.", "BoltzTraP2 interpolated the bands from 217 k-points that symmetry leaves distinct, and misses further points near the edges by about 1 meV. The crystal's lattice planes lie up to 10.3 Å apart, so each k-point near a band edge was put on a line of 12 across the zone, at right angles to those planes. As a check, the sums were repeated with lines of half as many, and with a Fourier series that is smoother from one line to the next, each time with other random shifts. That changes the given tables of Seebeck coefficients and conductivities by 1% or less, with a coefficient's size taken as at least 86 μV/K and at most 500.", "The remaining notes are on the crystal's structure and ground state.", "Its volume ends 5% smaller than in the measured structure from which it began. The calculation leaves out thermal and zero-point expansion."]}, "run_times": {"this_property": ["r²SCAN single point (42 atoms, 24 k-points): 25 s on 4 vCPUs (AMD EPYC).", "r²SCAN single point (42 atoms, 84 k-points): 22 s on 16 vCPUs (AMD EPYC).", "r²SCAN single point with band energies, 3 runs (42 atoms, 24 k-points): from 11 s (bands at 11 k-points) to 36 s (bands at 73 k-points) on 16 vCPUs (AMD EPYC), summing to 64 s.", "r²SCAN+SOC single point with band energies, 4 runs (42 atoms, 24 k-points): from 24 s (bands at 7 k-points) to 1.9 min (bands at 30 k-points) on 16 vCPUs, summing to 4.8 min.", "Gaussian-process model of a hybrid's correction to the bands, 3 runs: 1 to 2 s each on 4 vCPUs (AMD EPYC), summing to 4 s.", "HSE06+SOC single point with band energies, 3 runs (42 atoms, 12 k-points, light settings): from 4.6 min to 5.8 min (both of those: bands at 9 k-points) on 32 vCPUs (Intel Xeon), summing to 16 min.", "r²SCAN+SOC single point with band energies, 2 runs (42 atoms, 24 k-points): 2.5 min (bands at 82 k-points) and 8.6 min (bands at 81 k-points) on 16 vCPUs (Intel Xeon).", "BoltzTraP2, band interpolation and Boltzmann transport, 3 runs (42 atoms, 42 bands): from 43 s (217 irreducible k-points) to 51 s (114 irreducible k-points) on 4 vCPUs (AMD EPYC), summing to 2.4 min.", "BoltzTraP2, band interpolation and search for valleys (42 atoms, 42 bands, 60 irreducible k-points): 3 s on 4 vCPUs (AMD EPYC).", "Together these used 13 vCPU-hours."]}}